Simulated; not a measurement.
{"film": "amorphous In–Ga–Zn oxide (In:Ga:Zn = 1:3:2)", "defect": "an oxygen vacancy", "method": "Plane-wave PAW DFT in VASP 6.6.1, with the potentials In_d, Ga_d_GW, Zn, O and H, at 450 eV, in a periodic amorphous cell of about 72 metal atoms, made self-consistent at the one k-point (¼, ¼, ¼). Each run begins with a rough one in PBEsol, which in a charged cell gives a BRMIX warning, as it starts from neutral atoms. Every run is a single point at a structure that r²SCAN relaxed in our DFT code, in a cell that a learned potential had quenched. A defect's structure is a minimum from a search about one site. It needn't be the lowest there, nor its charge the stable one. The cell has one defect for about 100 O, and a uniform background cancels any charge. Its O are matched to the perfect film's by the least movement, which also names any vacant site, and a distance from the defect is from the nearest of that site and its H. The O K edge is the absorption of X-rays by one O's 1s electron, in the dipole approximation, as the mean of three polarisations. The cell is made self-consistent, without spin, with a whole 1s electron or half of one taken from that O and from the cell, in the meta-GGA r²SCAN or LAK. With that density held, the empty levels are found at four special k-points. A line's energy is its level, plus the cost in total energy of the whole hole in the same functional, plus one constant for each method, which puts crystalline ZnO's highest peak at 537.6 eV, the median of seven published spectra, which span 1.1 eV. Lines are Gaussians, 1 eV wide at half height, and there are no vibrations or excitations of a second electron. Everything is for 528 to 548 eV. The edge is where the cross-section first reaches 0.25 Mb, the mean energy is weighted by it, and a peak is a maximum that stands out by 3% of the highest. An initial-state shift is the depth of r²SCAN's 1s level with no hole, less the mean in the perfect cell. For that, the levels of the half of the atoms that lie furthest from the defect are aligned with the perfect cell's. The O is the hydroxyl's, or at a vacancy the one within 4 Å whose level the vacancy changes most, up or down. It's compared with the O at the same site of the perfect film. A film's spectrum would be the mean over all its O. In, Ga and Zn count as bonded to O within 2.65, 2.35 and 2.5 Å, and to H within 2.45, 2.2 and 2.25, and H to O within 1.3.", "film's_making": "The film is modelled by 8 cubic, periodic and stoichiometric cells of 168 atoms, with no surface and no hydrogen of their own. A learned potential cooled each from a melt, at 10 K/ps from 1,900 to 700 K, at no pressure. r²SCAN relaxed the cells to zero pressure, though a cube keeps a shear stress of about 1 GPa, and aged them: it put a vacancy (neutral, and +2) or a proton at each O, or a hydride beside each metal atom, relaxed, undid that and relaxed again, and kept any form that was over 0.04 eV lower with no O–O or metal–metal bond. A wider search can still find lower ones. A sputtered or ALD film isn't made so, and its structure may differ.", "known_errors": "At three sites in r²SCAN with a whole hole, a 3×3×3 mesh in place of the four k-points changed the cross-section by 1% on average, and moved the edge and peaks by at most 0.1 eV, though a faint peak can come or go. No larger cell was tried, and no second code has repeated a spectrum.", "lab_check": "Six measured peaks of crystalline β-Ga₂O₃, In₂O₃ and Mg(OH)₂ were compared with our nearest ones. On the scale that we had fixed beforehand, from the highest peaks of ZnO and MgO, r²SCAN's with a whole hole were 1.0 eV off on average, or 30% of the peaks' spacing, which misses our bar of 15%. That matched different peaks of MgO, so after seeing the spectra we set the scale here on ZnO alone. On it the miss is 0.5 eV (15%) with a whole hole in either functional, which is no fresh test. Half a hole does as well on the oxides, but gives no separate first peak in the hydroxide. The heights weren't checked, and we found no measured spectrum of a film like these or of a defect.", "series": "O K edges: oxygen vacancies in amorphous In–Ga–Zn oxide (In:Ga:Zn = 1:3:2)", "cell": {"name": "cell 2, site 85", "atoms_with_no_defect": "In12 Ga36 Zn24 O96", "side_Å": 12.81, "film's_density_g/cm³": 5.48}, "charge": "0", "metals_about_the_vacant_site_in_the_perfect_film": "GaZn3", "atoms_within_4_Å_of_the_defect_or_described_below,_by_their_numbers_in_this_cell,_xyz_in_Å": "the vacant site: 0.00 0.00 0.00; Zn 60: -1.05 -0.80 0.48; Ga 14: -0.63 1.18 -0.90; Zn 69: 1.44 0.45 1.37; Zn 58: 1.32 -0.66 -1.42; O 122: 0.21 -1.35 2.12; O 130: 0.84 1.39 -2.12; O 78: 2.67 0.33 -0.24; O 121: -2.70 0.07 0.67; O 139: -0.84 -2.74 0.02; O 86: -0.32 -1.42 -2.52; O 118: -0.86 2.82 0.07; O 142: 1.98 -2.21 -0.18; O 165: 0.66 2.00 2.16; Ga 44: 0.73 -2.78 1.03; O 115: -2.35 0.99 -1.93; Ga 15: -1.17 2.68 2.05; Zn 70: -2.24 -0.96 -2.77; O 109: 2.86 -0.33 2.44; Ga 37: -0.58 -3.39 -1.73; In 10: 3.01 1.82 -1.66; O 98: 2.23 3.25 -0.17", "O": "atom 122", "is": "the most changed O within 4 Å", "neighbours_(and_how_many_O_each_metal_has)": "Ga at 1.85 Å (4 O), Ga at 1.87 Å (4 O), Zn at 2.14 Å (3 O), Zn at 2.31 Å (4 O)", "from_the_defect_Å": 2.53, "in_the_perfect_film": "Ga at 1.82 Å (4 O), Ga at 1.84 Å (4 O), Zn at 2.25 Å (5 O), Zn at 2.41 Å (5 O)", "moved_from_there_Å": 0.22, "initial-state_shift_in_r²SCAN_eV": 0.61, "of_which_the_change_from_the_perfect_film_eV": 0.55, "absorption_in_the_perfect_film": {"cross-section_in_Mb_at_every_0.5_eV_from_528_eV": {"r²SCAN, whole hole": "0.00 0.00 0.00 0.00 0.00 0.00 0.01 0.05 0.12 0.21 0.39 0.57 0.70 0.94 1.27 1.47 1.37 1.04 0.81 0.85 0.92 0.87 0.73 0.57 0.44 0.34 0.31 0.32 0.32 0.30 0.31 0.32 0.30 0.27 0.28 0.31 0.37 0.44 0.46 0.42 0.38", "r²SCAN, half a hole": "0.00 0.00 0.00 0.00 0.00 0.01 0.03 0.06 0.12 0.21 0.33 0.41 0.52 0.70 1.02 1.34 1.42 1.23 1.11 1.22 1.30 1.24 1.03 0.82 0.63 0.50 0.45 0.44 0.42 0.41 0.41 0.38 0.34 0.31 0.32 0.38 0.46 0.51 0.48 0.44 0.41", "LAK, whole hole": "0.00 0.00 0.00 0.00 0.00 0.00 0.02 0.06 0.13 0.23 0.41 0.58 0.71 0.93 1.23 1.45 1.32 0.97 0.77 0.80 0.89 0.85 0.69 0.53 0.41 0.33 0.30 0.30 0.30 0.29 0.30 0.32 0.30 0.28 0.28 0.31 0.37 0.43 0.45 0.41 0.37"}, "peaks_in_eV_(and_Mb)": {"r²SCAN, whole hole": "535.6 (1.48), 538.0 (0.92), 546.9 (0.46)", "r²SCAN, half a hole": "535.9 (1.43), 538.0 (1.30), 546.5 (0.51)", "LAK, whole hole": "535.6 (1.46), 538.1 (0.90), 546.9 (0.45)"}, "edge_eV": {"r²SCAN, whole hole": 532.62, "r²SCAN, half a hole": 532.66, "LAK, whole hole": 532.56}, "mean_energy_eV": {"r²SCAN, whole hole": 538.57, "r²SCAN, half a hole": 538.97, "LAK, whole hole": 538.54}}, "absorption_with_the_defect": {"cross-section_in_Mb_at_every_0.5_eV_from_528_eV": {"r²SCAN, whole hole": "0.00 0.00 0.00 0.00 0.00 0.00 0.00 0.03 0.11 0.18 0.30 0.63 1.02 1.24 1.38 1.40 1.26 1.02 0.81 0.77 0.78 0.76 0.67 0.52 0.40 0.34 0.34 0.36 0.36 0.34 0.32 0.29 0.27 0.28 0.28 0.30 0.35 0.42 0.44 0.42 0.38", "r²SCAN, half a hole": "0.00 0.00 0.00 0.00 0.00 0.00 0.02 0.06 0.10 0.17 0.32 0.53 0.71 0.91 1.23 1.48 1.50 1.31 1.14 1.12 1.13 1.08 0.90 0.66 0.52 0.48 0.49 0.49 0.46 0.45 0.40 0.35 0.33 0.33 0.32 0.36 0.44 0.48 0.47 0.44 0.40", "LAK, whole hole": "0.00 0.00 0.00 0.00 0.00 0.00 0.01 0.05 0.13 0.18 0.33 0.69 1.04 1.23 1.33 1.34 1.21 0.95 0.76 0.72 0.74 0.74 0.66 0.49 0.36 0.31 0.32 0.34 0.34 0.33 0.31 0.29 0.28 0.28 0.28 0.30 0.34 0.41 0.43 0.41 0.37"}, "peaks_in_eV_(and_Mb)": {"r²SCAN, whole hole": "535.3 (1.41), 546.9 (0.44)", "r²SCAN, half a hole": "535.8 (1.52), 546.6 (0.49)", "LAK, whole hole": "535.2 (1.35), 546.9 (0.43)"}, "edge_eV": {"r²SCAN, whole hole": 532.86, "r²SCAN, half a hole": 532.8, "LAK, whole hole": 532.8}, "mean_energy_eV": {"r²SCAN, whole hole": 538.46, "r²SCAN, half a hole": 538.78, "LAK, whole hole": 538.41}}, "change_from_the_perfect_film_eV": {"edge": {"r²SCAN, whole hole": 0.24, "r²SCAN, half a hole": 0.15, "LAK, whole hole": 0.24}, "mean energy": {"r²SCAN, whole hole": -0.11, "r²SCAN, half a hole": -0.19, "LAK, whole hole": -0.13}}, "run_times": ["r²SCAN ground state, with core levels and field gradients, in VASP, 2 runs (167 to 168 atoms): 660 to 709 s each on 16 vCPUs (AMD EPYC, Intel Xeon).", "r²SCAN single point with a core hole, and its absorption at that density, in VASP, 2 runs (167 to 168 atoms): 1,783 to 2,174 s each on 16 vCPUs (AMD EPYC, Intel Xeon).", "r²SCAN single point with half a core hole, and its absorption at that density, in VASP, 2 runs (167 to 168 atoms): 2,004 to 3,109 s each on 16 vCPUs (AMD EPYC).", "LAK single point with a core hole, and its absorption at that density, in VASP, 2 runs (167 to 168 atoms): 2,412 to 2,633 s each on 16 vCPUs (AMD EPYC, Intel Xeon).", "LAK ground state, with core levels and field gradients, in VASP, 2 runs (167 to 168 atoms): 569 to 594 s each on 16 vCPUs (Intel Xeon)."]}